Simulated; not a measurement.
{"formula": "Li2ZnW2O8", "space_group": "P-1", "property": "relaxed structure and formation energy", "method": {"name": "r²SCAN", "program": "dft", "known_error": "On oxides and halides in our tests, it missed measured formation enthalpies by 0.07 eV per atom and volumes by 1% on average. Its competing phases and elements may have used any of our builds. Put on one zero, their energies agreed within 0.13 meV per atom in nine of ten, but about one magnetic run in fifty ended in another state."}, "notes": ["A learned potential took the relaxation's first steps, and DFT finished it. No distortion of lower symmetry was looked for, except any that an order of spins or orbitals brings, so the crystal may be unstable against one.", "The values with spin–orbit coupling rest on a further run, with no atom moved. All the others leave it out.", "The hull is built from a list of measured and predicted phases of these elements, in the same method. Most of those were relaxed by a learned potential and then loosely by DFT, which in a few left the potential's cell as it was.", "In our tests the cohesive energies of 22 transition metals missed by 0.4 eV per atom on average, and a compound carries its elements' errors in proportion.", "A label such as O1 counts that element's sites, in the structure's order.", "The formation energy is relative to bcc Li, hcp Zn, bcc W and O₂ molecules.", "Our list of phases has no other structure of this formula, so none was compared.", "In a wide-gap oxide of Ti, V, Nb, Ta, Mo or W, the gap in r²SCAN is typically 0 to 15% below the measured edge of absorption, by our tests."], "values": {"formation_energy_eV_per_atom": -2.295, "energy_above_hull_meV_per_atom": 0, "cohesive_energy_eV_per_atom": 5.62, "band_gap_eV": 3.69, "gap_is_direct": false, "least_direct_gap_eV": 3.8, "density_g_per_cm3": 7.03, "volume_Å3_per_atom": 10.45, "magnetic_order": "none", "formation_energy_with_spin_orbit_eV_per_atom": -2.286, "band_gap_with_spin_orbit_eV": 3.67, "least_direct_gap_with_spin_orbit_eV": 3.76, "dimensions_of_bonding": 3, "is_polar": false, "nearest_neighbours_Å": {"W–O": 1.76, "Li–O": 1.98, "Zn–O": 2.03}, "neighbours": {"Li": "6 O at 1.98 to 2.29 Å [LiO₆ octahedron, uneven bonds, angles 72 to 106°]", "Zn": "6 O (2 at 2.03, 2 at 2.08 and 2 at 2.20 Å) [ZnO₆ octahedron]", "W": "6 O (5 at 1.76 to 2.02 and 1 at 2.31 Å) [WO₆ octahedron, uneven bonds, angles 74 to 103°]", "O1": "1 W at 1.76 Å, 1 Li at 1.99 Å and 1 Zn at 2.08 Å", "O2": "2 W at 2.02 Å, 1 Li at 2.19 Å and 1 Zn at 2.20 Å", "O3": "2 W at 1.83 and 2.31 Å and 2 Li at 2.03 and 2.18 Å", "O4": "1 W at 1.82 Å, 2 Li at 1.98 and 2.29 Å and 1 Zn at 2.03 Å"}, "shortest_distances_of_other_pairs_Å": {"Li–Li": 2.72, "Li–W": 2.92, "Li–Zn": 2.95, "W–W": 3.22, "Zn–W": 3.58}, "lowest_mixture_of_other_formulas": [{"formula": "Li2WO4", "space_group": "R-3", "share_of_atoms": 0.538, "formation_energy_eV_per_atom": -2.422, "structure_is_from": "the Materials Project"}, {"formula": "ZnWO4", "space_group": "P2/c", "share_of_atoms": 0.462, "formation_energy_eV_per_atom": -2.141, "structure_is_from": "the Materials Project"}], "energy_above_that_mixture_meV_per_atom": -3}, "structure": {"cell": {"a": 4.915, "b": 5.641, "c": 5.871, "alpha": 108.65, "beta": 91.88, "gamma": 115.9}, "sites": [["Li", "2i", 0.4742, 0.9327, 0.2538], ["Zn", "1a", 0, 0, 0], ["W", "2i", 0.2356, 0.4639, 0.6654], ["O", "2i", 0.0144, 0.7498, 0.19], ["O", "2i", 0.0529, 0.7216, 0.6648], ["O", "2i", 0.4541, 0.2764, 0.5449], ["O", "2i", 0.4666, 0.2398, 0.0795]], "relaxed_in": "r²SCAN", "before_relaxation": {"source": "a calculated one from the Open Quantum Materials Database", "space_group": "P-1", "cell": {"a": 4.912, "b": 5.605, "c": 5.872, "alpha": 109.15, "beta": 91.42, "gamma": 115.33}, "sites": [["Li", "2i", 0.4734, 0.934, 0.2588], ["Zn", "1a", 0, 0, 0], ["W", "2i", 0.237, 0.4656, 0.667], ["O", "2i", 0.0168, 0.7519, 0.19], ["O", "2i", 0.0508, 0.7235, 0.6676], ["O", "2i", 0.4574, 0.2719, 0.5403], ["O", "2i", 0.4674, 0.2419, 0.0738]]}}, "notes_on_the_results": {"notes": ["Through its 6 O, Li shares a face with 1 W, edges with 2 Li and 2 Zn, and corners with 6 W. Through its 6 O, Zn shares edges with 4 Li, and corners with 8 W. Through its 6 O, W shares a face with 1 Li, edges with 2 W, and corners with 6 Li and 4 Zn.", "The relaxed crystal is itself among the listed phases, one from OQMD.", "No moments survive from a start with parallel spins.", "The band gap is indirect, from the zone-boundary point k = (0.5, −0.5, 0) to the zone-boundary point k = (0.5, 0, 0). The least direct gap lies at a point near k = (−0.55, 0.33, 0.19). Here k is in the reciprocal axes of the conventional cell."]}, "run_times": {"relaxation_and_ground_state": ["The learned potential PET-MAD, first guess at the structure, which DFT may not use (13 atoms): 11 s on 4 vCPUs (AMD EPYC).", "r²SCAN single point, 2 runs (13 atoms): 7 s (48 k-points) and 18 s (72 k-points, spin-polarised) on 4 vCPUs (Intel Xeon).", "r²SCAN single point (13 atoms, 336 k-points): 5 s on 16 vCPUs (AMD EPYC).", "r²SCAN relaxation (13 atoms, 72 k-points, 6 steps): 11 s on 16 vCPUs (Intel Xeon).", "r²SCAN single point with band energies (13 atoms, 72 k-points, bands at 251 k-points): 9 s on 16 vCPUs (Intel Xeon).", "r²SCAN single point with band energies, 2 runs (13 atoms, 72 k-points): 10 s (bands at 15 k-points) and 16 s (bands at 59 k-points) on 4 vCPUs (Intel Xeon).", "r²SCAN+SOC single point with band energies (13 atoms, 48 k-points, bands at 16 k-points): 8 s on 16 vCPUs (Intel Xeon).", "Together these used 13 vCPU-minutes."]}}